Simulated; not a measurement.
{"formula": "Mg2Co2P", "space_group": "P4/mbm", "property": "orbital make-up of the electronic states", "method": {"name": "r²SCAN, with Löwdin's projections of the states", "program": "our DFT code", "known_error": "In our tests on 61 crystals, our DFT code and VASP agreed within 0.05 eV on a centre and 1 point on a share nine times in ten, but another choice of orbitals often changes a share by 10 to 60% of itself, and typically moves a centre by 0.1 eV, or by 0.3 for an early metal's d and 0.7 for a metal's p."}, "notes": ["Our DFT code projects the states on free atoms' orbitals, made orthogonal by Löwdin's method, and our own script averages over energy, so counts and shares are approximate.", "A shell's centre is the mean energy of the middle 80% of its filled states, over all its element's atoms, and its marks are the means around their 10% and 90% points. Its count includes its share of the bonds, so a formally empty shell has one too.", "Energies are from the Fermi level, and states are counted down to −12 eV, or −17 for P 3p. A shell may have gaps between its marks, so its centre is a mean and needn't be a level. Weight in a distant band can pull a mark far out, and the centre too.", "Densities of states are of both spins, and are converged to about 5%, except beside narrow peaks and in dips. Those at the Fermi level are averaged over about 0.1 eV, so beside a steep edge they take in its tail.", "The rest of the states lies in shells that aren't named, such as most elements' outer s, or in no orbital, as between the atoms. Most metals' empty p shells aren't projected on, so their neighbours' counts and shares take in part of that weight.", "The remaining notes are on the crystal's structure and ground state.", "r²SCAN puts the magnetic metals Cr, Fe and Co too low in energy beside many of their compounds, so one that has been made can seem unstable, most of all where that element is among its competing phases.", "r²SCAN can give a metal moments that are too large, or that the real one lacks, and can choose the wrong order."], "structure": {"cell": {"a": 5.761, "c": 4.198}, "sites": [["Mg", "4g", 0.1688, 0.6688, 0], ["Co", "4h", 0.3559, 0.8559, 0.5], ["P", "2b", 0, 0, 0.5]], "relaxed_in": "r²SCAN", "starting_structure": "a calculated one from the Alexandria database"}, "values": {"filled_shells": {"Co 3d": {"electrons_per_atom": 8.1, "centre_eV": -2.24, "lower_mark_eV": -4.1, "upper_mark_eV": -0.7}, "P 3p": {"electrons_per_atom": 4.2, "centre_eV": -5.06, "lower_mark_eV": -6.9, "upper_mark_eV": -1.9}}, "states_at_the_fermi_level_per_eV_per_atom": 0.25, "mean_states_per_eV_per_atom_in_ranges_from_the_fermi_level": {"−1.5 to 0 eV": 0.74, "−0.3 to 0 eV": 0.29, "0 to 0.3 eV": 0.45, "0 to 1.5 eV": 0.5}, "shares_at_the_fermi_level_percent": {"Co 3d": 62, "P 3p": 13, "the rest": 24}, "states_at_the_fermi_level_per_eV_per_atom_of_its_element": {"Co 3d": 0.39, "P 3p": 0.16}}, "ground_state": {"method": "r²SCAN", "program": "our DFT code", "energy_above_hull_meV_per_atom": 208, "magnetic_order": "antiferromagnetic"}, "notes_on_the_results": {"notes": ["Within 1.5 eV of the Fermi level the density of states, per eV and atom and averaged over about 0.1 eV, is highest (1.07) at the lower end of that range. Within 1.5 eV of the Fermi level it is lowest (0.23) at −0.05 eV."]}, "run_times": {"this_property": ["Our DFT code, r²SCAN single point with density of states (20 atoms, 180 k-points, 1,152-point k-mesh for the density of states, spin-polarised): 34 s on 16 vCPUs (AMD EPYC)."]}}